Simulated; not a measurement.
{"formula": "YMgSn2", "space_group": "I-42m", "property": "Bader charges", "method": {"name": "r²SCAN, with Bader's analysis of the density", "program": "our DFT code", "known_error": "In our tests on over 100 crystals, our DFT code's and VASP's mean charges of an element differed by 0.01 e in the median, and by about 0.3 e at most, in perchlorates, where our DFT code's match a calculation with all the electrons."}, "notes": ["Sites are numbered by element in the order of the structure's list, and are given only where an element's atoms differ by 0.05 e or more.", "A Bader charge is not an oxidation state: in a salt it's usually smaller, and in an alloy it also counts how the atoms share the space.", "Our own script averages the atoms' charges, and gives any maximum of the density on a bond between two like atoms of a non-metal or metalloid to those atoms.", "Electrons between the atoms, as in an electride, count as an atom's unless the density has a maximum there.", "The values leave out spin–orbit coupling."], "caution": "The crystal's structure or ground state is in some doubt; see the notes after the results.", "values": {"mean_charges_e": {"Y": 1.54, "Mg": 1.47, "Sn": -1.51}, "charges_of_unlike_sites_e": {"Sn1": -1.04, "Sn2": -1.97}, "mean_basin_volumes_Å3": {"Y": 17.5, "Mg": 8.0, "Sn": 37.3}}, "structure": {"cell": {"a": 8.18, "c": 11.952}, "sites": [["Y", "4d", 0, 0.5, 0.25], ["Y", "4e", 0, 0, 0.1565], ["Mg", "8i", 0.1653, 0.1653, 0.3931], ["Sn", "8f", 0.3198, 0, 0], ["Sn", "8i", 0.1942, 0.1942, 0.661]], "relaxed_in": "r²SCAN", "starting_structure": "a calculated one from the Open Quantum Materials Database"}, "ground_state": {"method": "r²SCAN", "program": "our DFT code", "energy_above_hull_meV_per_atom": 0, "magnetic_order": "none"}, "notes_on_the_results": {"notes": ["The remaining notes are on the crystal's structure and ground state.", "Learned potentials relaxed some other structures of this formula and put them higher, and DFT didn't calculate them, so one may still be lower."]}, "run_times": {"this_property": ["Our DFT code, r²SCAN single point with Bader charges (16 atoms, 6×6×6 k-mesh): 73 s on 4 vCPUs (AMD EPYC)."]}}